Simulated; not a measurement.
{"formula": "Sr2YbTaO6", "space_group": "P2_1/c", "property": "refractive index and optical absorption", "method": {"name": "r²SCAN by independent particles, moved to HSE06's gap, without excitons, local fields, phonons or spin–orbit coupling", "program": "dft", "known_error": "We have no test on compounds of ytterbium, and in our tests on 54 other crystals with direct gaps over 1.2 eV, it missed the refractive index measured below the gap by 3% on average."}, "notes": ["Spin–orbit coupling, which is left out, splits a partly filled f shell, and may change the gap and this spectrum markedly.", "The onsets share the error of HSE06's gap. We have no test on such magnets, and in our tests on 44 magnetic insulators of 3d metals HSE06 missed the measured gap by 0.7 eV on average.", "The remaining notes are on the crystal's structure and ground state.", "r²SCAN binds trivalent Yb too weakly, by about 0.6 eV for each Yb atom beyond its usual error, and divalent YbCl₂ by 0.4, in our tests against measurement. It also puts Yb's filled 4f levels too high, which narrows the gap of a compound of divalent Yb or closes it.", "Beside the open 4f shell of trivalent Ce, Eu or Yb, the gap in r²SCAN usually opens at the 4f levels, and was 4 to 8 times too narrow in our tests on five oxides.", "With spin–orbit coupling a gap in r²SCAN is usually too narrow, so it needn't be nearer the real one than the gap without.", "r²SCAN can choose the wrong magnetic order, or give one to a crystal that really has none."], "caution": "Some of these results are doubtful; see the notes after them.", "structure": {"cell": {"a": 5.789, "b": 5.831, "c": 10.049, "beta": 125.38}, "sites": [["Sr", "4e", 0.2427, 0.0326, 0.7499], ["Yb", "2a", 0, 0, 0], ["Ta", "2d", 0.5, 0, 0.5], ["O", "4e", 0.1897, 0.2025, 0.4618], ["O", "4e", 0.258, 0.7266, 0.4575], ["O", "4e", 0.3393, 0.0215, 0.2633]], "relaxed_in": "r²SCAN", "starting_structure": "a calculated one from the Materials Project"}, "values": {"refractive_index_at_long_wavelengths": 1.82, "electronic_permittivity": 3.32, "refractive_index_at_589_nm": 1.84, "birefringence_at_long_wavelengths": 0.006, "birefringence_at_589_nm": 0.006, "abbe_number": 70, "onset_of_direct_absorption_at_1_per_μm_eV": 5.21, "onset_above_band_gap_eV": 0.02, "onset_of_direct_absorption_at_10_per_μm_eV": 8.17, "direct_absorption_at_589_nm_per_μm": 0, "efficiency_of_an_ideal_solar_cell_0.5_μm_thick_by_direct_absorption_percent": 0.0}, "ground_state": {"method": "r²SCAN", "program": "dft", "energy_above_hull_meV_per_atom": 0, "magnetic_order": "antiferromagnetic", "kind_of_order_is_decided_in_this_method": false}, "notes_on_the_results": {"notes": ["The shift to HSE06's gap, of 4.14 eV, is probably set by d or f levels. It would then be false for the other transitions, and this spectrum far from the real one.", "Every transition is moved up by 4.14 eV, which makes the least direct gap 5.21 eV, as in HSE06. That is also its band gap, to within 0.02 eV.", "The transition across r²SCAN's least direct gap is forbidden or nearly so: its Kane energy 2|p|²/m is under 0.01 eV. No transition at that point up to 3.0 eV higher has a mean Kane energy of 1 eV.", "The polarisations' onsets lie close together: their spread, from where one reaches 1 per μm to where all do, is 0.05 eV.", "Up to 12 eV, the mean ε₂, smoothed, has peaks of 0.46 at 6.1 eV and 5.4 at 10.2 eV.", "The shift exceeds the gap that it corrects, so the strength of the absorption near the edge is uncertain. Where that absorption is strong, the index is uncertain too, even at long wavelengths. In a magnet one shift for all transitions is crude, and those within an ion's own shell, which colour many such crystals, are missing. r²SCAN misplaces the f levels of Yb, so the transitions from or to them are unreliable.", "The remaining notes are on the crystal's structure and ground state.", "Learned potentials relaxed some other structures of this formula and put them higher, and DFT didn't calculate them, so one may still be lower.", "The magnetic order is undecided, since the states that were compared may fill their orbitals differently.", "The ground state's band edges weren't searched for again with spin–orbit coupling, so its gap with that may be too wide."]}, "run_times": {"this_property": ["HSE06 single point with band energies (40 atoms, 18 k-points, bands at 8 k-points, spin-polarised): 28 min on 32 vCPUs (AMD EPYC).", "r²SCAN single point with independent-particle optics, with its SCF unconverged, 2 runs (40 atoms, 80 k-points, spin-polarised): 12 min (199 empty bands) and 13 min (1 k-point for the optics, 131 empty bands) on 16 vCPUs (AMD EPYC).", "r²SCAN single point with independent-particle optics, 2 runs (40 atoms, 80 k-points, spin-polarised): 9.0 min (1 k-point for the optics, 131 empty bands) and 88 min (199 empty bands) on 32 vCPUs.", "Together these used 73 vCPU-hours."]}}